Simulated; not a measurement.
{"formula": "CaLaPS", "space_group": "R3m", "property": "electric field gradients and quadrupole couplings", "method": {"name": "r²SCAN+rVV10", "program": "dft", "known_error": "In our tests on 74 crystals, 83 quadrupole couplings of various elements lay typically 10% from the measured ones, and within 25% four times in five, though small ones can be far off."}, "notes": ["The gradients are for atoms at rest. Vzz is the tensor's principal value of largest size. A coupling is the size of eQVzz/h, for the isotope's tabulated quadrupole moment Q (Stone, IAEA, INDC(NDS)-0833, 2021).", "The remaining notes are on the crystal's structure and ground state.", "The gap in r²SCAN+rVV10 is typically 20 to 30% too narrow, by our tests."], "structure": {"cell": {"a": 4.196, "c": 20.209}, "sites": [["Ca", "3a", 0, 0, 0], ["La", "3a", 0, 0, 0.4949], ["P", "3a", 0, 0, 0.7492], ["S", "3a", 0, 0, 0.2504]], "relaxed_in": "r²SCAN+rVV10", "starting_structure": "a calculated one from the Alexandria database"}, "values": {"sites": {"Ca": {"Vzz_1e21_V_per_m2": 0.149, "asymmetry": 0.0, "isotope": "43Ca", "quadrupole_coupling_size_MHz": 0.147, "highest_NQR_line_MHz": 0.032}, "La": {"Vzz_1e21_V_per_m2": 2.18, "asymmetry": 0.0, "Vzz_axis": "along c", "isotope": "139La", "quadrupole_coupling_size_MHz": 10.9, "highest_NQR_line_MHz": 2.33}, "P": {"Vzz_1e21_V_per_m2": 1.04, "asymmetry": 0.0}, "S": {"Vzz_1e21_V_per_m2": -1.05, "asymmetry": 0.0, "isotope": "33S", "quadrupole_coupling_size_MHz": 1.76, "highest_NQR_line_MHz": 0.882}}}, "ground_state": {"method": "r²SCAN+rVV10", "program": "dft", "energy_above_hull_meV_per_atom": 77, "magnetic_order": "none"}, "run_times": {"this_property": ["r²SCAN+rVV10 single point with electric field gradients (4 atoms, 392 k-points): 11 s on 4 vCPUs (AMD EPYC)."]}}